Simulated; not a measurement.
{"formula": "SrBi7Ti6O24", "space_group": "P1", "property": "relaxed structure and formation energy", "method": {"name": "r²SCAN", "program": "dft", "known_error": "On oxides and halides in our tests, it missed measured formation enthalpies by 0.07 eV per atom and volumes by 1% on average. Its competing phases and elements may have used any of our builds. Put on one zero, their energies agreed within 0.13 meV per atom in nine of ten, but about one magnetic run in fifty ended in another state."}, "notes": ["A learned potential took the relaxation's first steps, and DFT finished it. No distortion of lower symmetry was looked for, except any that an order of spins or orbitals brings, so the crystal may be unstable against one.", "The values with spin–orbit coupling rest on a further run, with no atom moved and the spins started along c. All the others leave it out. In our tests on four compounds of Pb, formation energies lay 0.12 eV per atom below measured enthalpies on average without the coupling, and 0.03 below with it.", "The hull is built from a list of measured and predicted phases of these elements, in the same method. Most of those were relaxed by a learned potential and then loosely by DFT, which in a few left the potential's cell as it was.", "In our tests the cohesive energies of 22 transition metals missed by 0.4 eV per atom on average, and a compound carries its elements' errors in proportion.", "Without spin–orbit coupling, which lowers free atoms of Tl, Pb, Bi and Po, the cohesive energy is too high.", "A label such as Bi1 counts that element's sites, in the structure's order.", "Our list of phases has no other structure of this formula, so none was compared.", "r²SCAN can choose the wrong magnetic order, or give one to a crystal that really has none."], "caution": "Some of these results are doubtful; see the notes after them.", "values": {"formation_energy_eV_per_atom": -2.374, "energy_above_hull_meV_per_atom": 18, "cohesive_energy_eV_per_atom": 5.38, "band_gap_eV": 0.24, "gap_is_direct": false, "least_direct_gap_eV": 0.42, "density_g_per_cm3": 7.54, "volume_Å3_per_atom": 12.88, "magnetic_order": "ferromagnetic", "kind_of_order_is_decided_in_this_method": false, "net_moment_μB_per_formula_unit": 1.0, "formation_energy_with_spin_orbit_eV_per_atom": -2.285, "band_gap_with_spin_orbit_eV": 0.24, "dimensions_of_bonding": 3, "is_polar": true, "nearest_neighbours_Å": {"Ti–O": 1.75, "Bi–O": 2.19, "Sr–O": 2.52}, "neighbours": {"Sr": "11 O at 2.52 to 2.91 Å", "Bi1 and Bi2": "6 O at 2.19 to 2.67 Å [more O from 3.14 Å]", "Bi3": "6 O at 2.23 to 2.36 Å", "Bi4": "7 O (6 at 2.23 to 2.50 and 1 at 3.02 Å) [3 more O at 3.24 to 3.31 Å]", "Bi5 and Bi6": "6 O at 2.20 to 2.57 Å", "Bi7": "8 O at 2.31 to 2.92 Å [2 more O at 3.06 to 3.13 Å]", "Ti1 and Ti4": "6 O (5 at 1.75 to 2.01 and 1 at 2.58 to 2.65 Å)", "Ti2, Ti3, Ti5 and Ti6": "6 O at 1.78 to 2.28 Å [TiO₆ octahedron, uneven bonds, angles 76 to 103°]", "O1, O12, O14 and O23": "1 Ti at 1.75 to 1.78 Å and 2 Bi at 2.47 to 2.67 Å", "O2, O11, O17 and O20": "2 Ti at 1.96 to 2.28 Å and 2 Bi at 2.26 to 2.54 Å", "O3 and O10": "2 Ti at 1.88 to 2.02 Å (152 to 155° apart) and 1 Bi at 2.33 to 2.51 Å", "O4, O8 and O21": "2 Ti at 1.84 to 2.03 Å (147 to 159° apart), 1 Sr at 2.52 to 2.67 Å and 1 Bi at 2.42 to 2.69 Å", "O5, O7, O18 and O19": "4 Bi at 2.19 to 2.48 Å", "O6 and O16": "2 Ti at 1.94 to 2.01 Å (149 to 159° apart), 1 Bi at 2.23 to 2.33 Å and 1 Sr at 2.59 to 2.80 Å", "O9": "2 Ti at 1.85 and 1.95 Å (164° apart), 1 Sr at 2.85 Å and 3 Bi (1 at 3.02, 1 at 3.06 and 1 at 3.12 Å)", "O13": "2 Ti at 1.84 and 2.65 Å, 1 Bi at 2.35 Å and 2 Sr at 2.57 and 2.91 Å", "O15": "2 Ti at 1.98 and 2.12 Å and 2 Bi at 2.23 and 2.92 Å", "O22": "2 Ti at 1.90 and 2.08 Å (151° apart), 1 Bi at 2.31 Å and 1 Sr at 2.90 Å", "O24": "2 Ti at 1.83 and 2.58 Å, 1 Bi at 2.33 Å and 2 Sr at 2.74 and 2.75 Å"}, "shortest_distances_of_other_pairs_Å": {"Bi–Ti": 3.15, "Sr–Ti": 3.38, "Bi–Bi": 3.64, "Sr–Bi": 3.68, "Ti–Ti": 3.7}, "lowest_mixture_of_other_formulas": [{"formula": "Bi4Ti3O12", "space_group": "Pc", "share_of_atoms": 0.833, "formation_energy_eV_per_atom": -2.29, "structure_is_from": "the Materials Project"}, {"formula": "SrTiO3", "space_group": "Imma", "share_of_atoms": 0.132, "formation_energy_eV_per_atom": -3.454, "structure_is_by_analogy": true}, {"formula": "BiO2", "space_group": "C2/c", "share_of_atoms": 0.026, "formation_energy_eV_per_atom": -1.1, "structure_is_from": "the Materials Project"}, {"formula": "O2", "space_group": "C2/m", "share_of_atoms": 0.009, "formation_energy_eV_per_atom": -0.028, "structure_is_from": "the Materials Project"}], "energy_above_that_mixture_meV_per_atom": 18}, "structure": {"cell": {"a": 5.39, "b": 5.405, "c": 17.007, "alpha": 81.05, "beta": 89.74, "gamma": 89.83}, "sites": [["Sr", "1a", -0.001, -0.0035, 0.0032], ["Bi", "1a", 0.0168, 0.9006, 0.3026], ["Bi", "1a", 0.4796, 0.3955, 0.3038], ["Bi", "1a", 0.4875, 0.6748, 0.7391], ["Bi", "1a", 0.5196, 0.5077, 0.0253], ["Bi", "1a", 0.5152, 0.8249, 0.4554], ["Bi", "1a", 0.9727, 0.3275, 0.4565], ["Bi", "1a", 0.9943, 0.1473, 0.749], ["Ti", "1a", 0.0027, 0.4221, 0.1369], ["Ti", "1a", 0.4814, 0.1836, 0.6199], ["Ti", "1a", 0.4864, 0.0587, 0.8759], ["Ti", "1a", 0.4872, 0.9343, 0.1377], ["Ti", "1a", 0.9973, 0.5543, 0.8775], ["Ti", "1a", 0.9922, 0.674, 0.6191], ["O", "1a", 0.0306, 0.3614, 0.2409], ["O", "1a", 0.0749, 0.565, 0.7516], ["O", "1a", 0.182, 0.3613, 0.621], ["O", "1a", 0.1826, 0.84, 0.8743], ["O", "1a", 0.2376, 0.5929, 0.3784], ["O", "1a", 0.2425, 0.6866, 0.1062], ["O", "1a", 0.2532, 0.0932, 0.3781], ["O", "1a", 0.2424, 0.19, 0.1044], ["O", "1a", 0.275, 0.321, 0.8866], ["O", "1a", 0.2849, 0.8639, 0.6246], ["O", "1a", 0.4186, 0.0794, 0.7506], ["O", "1a", 0.455, 0.8798, 0.2415], ["O", "1a", 0.5316, 0.9429, 0.9823], ["O", "1a", 0.5612, 0.2271, 0.517], ["O", "1a", 0.6987, 0.758, 0.844], ["O", "1a", 0.7302, 0.6727, 0.1168], ["O", "1a", 0.7006, 0.4275, 0.6582], ["O", "1a", 0.7358, 0.5893, 0.3782], ["O", "1a", 0.7517, 0.0905, 0.378], ["O", "1a", 0.7609, 0.9142, 0.6555], ["O", "1a", 0.7382, 0.1868, 0.1136], ["O", "1a", 0.7802, 0.2537, 0.8572], ["O", "1a", 0.9266, 0.7213, 0.5154], ["O", "1a", 0.9325, 0.5067, 0.9848]], "relaxed_in": "r²SCAN", "before_relaxation": {"source": "a guess, made by putting other elements into another crystal's structure, and relaxing or resizing it with learned potentials", "space_group": "P1", "cell": {"a": 5.425, "b": 5.467, "c": 16.749, "alpha": 80.64, "beta": 89.95, "gamma": 89.93}, "sites": [["Sr", "1a", 0, 0, 0], ["Bi", "1a", 0.0192, 0.9214, 0.2978], ["Bi", "1a", 0.4683, 0.422, 0.2974], ["Bi", "1a", 0.4906, 0.6636, 0.7442], ["Bi", "1a", 0.5089, 0.5244, 0.0152], ["Bi", "1a", 0.5198, 0.8418, 0.4537], ["Bi", "1a", 0.9675, 0.342, 0.4538], ["Bi", "1a", 0.9927, 0.1625, 0.7443], ["Ti", "1a", 0.002, 0.4196, 0.1297], ["Ti", "1a", 0.4883, 0.1795, 0.621], ["Ti", "1a", 0.4899, 0.0563, 0.8759], ["Ti", "1a", 0.4941, 0.9348, 0.1304], ["Ti", "1a", 0.9925, 0.5545, 0.8775], ["Ti", "1a", 0.9941, 0.6781, 0.6215], ["O", "1a", 0.0492, 0.362, 0.2362], ["O", "1a", 0.0553, 0.5631, 0.7538], ["O", "1a", 0.1983, 0.3659, 0.6241], ["O", "1a", 0.2107, 0.8035, 0.8834], ["O", "1a", 0.2299, 0.6022, 0.3756], ["O", "1a", 0.2321, 0.6866, 0.0991], ["O", "1a", 0.256, 0.1024, 0.3755], ["O", "1a", 0.2614, 0.1945, 0.0995], ["O", "1a", 0.2662, 0.2979, 0.8874], ["O", "1a", 0.2807, 0.8672, 0.6252], ["O", "1a", 0.4251, 0.0702, 0.7542], ["O", "1a", 0.4387, 0.8626, 0.2367], ["O", "1a", 0.54, 0.9464, 0.9885], ["O", "1a", 0.5589, 0.2213, 0.5157], ["O", "1a", 0.7097, 0.7568, 0.8543], ["O", "1a", 0.7152, 0.6407, 0.1185], ["O", "1a", 0.7176, 0.4086, 0.6557], ["O", "1a", 0.7301, 0.5994, 0.3756], ["O", "1a", 0.7563, 0.0996, 0.3756], ["O", "1a", 0.7609, 0.9079, 0.6556], ["O", "1a", 0.7638, 0.148, 0.1206], ["O", "1a", 0.774, 0.2525, 0.8584], ["O", "1a", 0.9242, 0.7201, 0.5159], ["O", "1a", 0.9307, 0.4838, 0.9891]]}}, "notes_on_the_results": {"notes": ["Another state ties with parallel spins, which are shown by convention.", "Through its 11 O, Sr shares faces with 1 Bi and 6 Ti, edges with 4 Bi and 2 Ti, and corners with 4 Sr. Through its 6 to 8 O, each Bi shares faces with 0 to 1 Sr and 0 to 2 Ti, edges with 0 to 3 Sr, 0 to 6 Bi and 0 to 6 Ti, and corners with 0 to 3 Bi and 1 to 4 Ti. Through its 6 O, each Ti shares faces with 0 to 2 Sr and 0 to 1 Bi, edges with 0 to 1 Sr and 1 to 3 Bi, and corners with 2 to 4 Bi and 5 to 6 Ti (Ti–O–Ti 141 to 164°).", "The formation energy is relative to fcc Sr (ferromagnetic in r²SCAN, unlike the real metal; the moments lower that metal by about 8 meV per Sr atom), rhombohedral Bi, ω-Ti (lower in r²SCAN than its usual form) and O₂ molecules.", "The relaxed crystal is itself among the listed phases, one built by analogy with a form of PrBi₇Ti₆O₂₄.", "The magnetic order is undecided, since the lowest states are too close to rank with confidence.", "The gap depends on the order: in r²SCAN and on the same k-points, another state, with opposed spins and no net moment, has a gap that is 0.22 eV wider.", "The band gap runs from the top of the valence bands at the zone-boundary point k = (0.5, 0.5, 0) in the majority spin to the bottom of the conduction bands at the zone-boundary point k = (0, 0, 0.5) in the other. The least direct gap within one spin lies at the zone-boundary point k = (0, 0, 0.5). Here k is in the reciprocal axes of the conventional cell.", "Spin–orbit coupling changes the gap by at most a third, and on average narrows the direct gaps by under a third of the least one, so the bands are taken not to be inverted by it. Its band edges weren't searched for again with spin–orbit coupling, so its gap with that may be too wide.", "In r²SCAN, a gap as narrow as this crystal's is often half the real one, or less."]}, "run_times": {"relaxation_and_ground_state": ["The learned potential PET-MAD, first guess at the structure, which DFT may not use (38 atoms): 19 s on 4 vCPUs (AMD EPYC).", "r²SCAN single point, 40 runs: from 20 s (38 atoms, 48 k-points, light settings) to 3.5 min (76 atoms, 48 k-points, spin-polarised) on 16 vCPUs (AMD EPYC), summing to 49 min.", "r²SCAN relaxation (38 atoms, 84 k-points, spin-polarised, 14 steps): 5.3 min on 16 vCPUs (AMD EPYC).", "r²SCAN single point with band energies, 3 runs (38 atoms, spin-polarised): from 61 s (30 k-points, bands at 18 k-points) to 4.4 min (96 k-points, bands at 185 k-points) on 16 vCPUs (AMD EPYC), summing to 8.1 min.", "r²SCAN+SOC single point with band energies (38 atoms, 30 k-points, bands at 18 k-points): 2.4 min on 16 vCPUs (AMD EPYC).", "Together these used 17 vCPU-hours."]}}